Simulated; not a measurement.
{"series": "Ions by the loss of Me from MMe3(NCMe), in the gas", "what_changes": "the central atom, M", "about": "These values are gathered from the members' own records, and the series may have further members that aren't given here. A pair of members is compared in the methods that have both. The methods disagree on it if two put it in opposite orders, each by more than any stated margin, and it's otherwise too close to tell if one is within that margin. Signs are counted likewise. A percentage is null where the mean size is within the margin. Agreement between methods doesn't show that they're right.", "quantities": [{"quantity": "the threshold at 0 K of dissociative attachment, with the electron on what is lost, in eV", "methods_and_checks": ["A threshold is the least energy that an electron has to bring for the parts at rest, with no barrier or resonance calculated, and a negative one means that the step gives out energy. Single points in PySCF, in a triple-zeta basis with diffuse functions (quadruple zeta for CCSD(T)), on ωB97X-D3(BJ) structures, with a shared spin–orbit shift and, unless the value is vertical, zero-point energy. A member may never have been made. Each ion has the lowest form that any start reached. Other isomers weren't searched for, and may lie lower. Thresholds of attachment aren't checked against measurements."], "members": [{"member": "e⁻ + BMe3(NCMe) → BMe2(NCMe) + CH3⁻", "ωB97M-V": 2.63, "PBE0-D3(BJ)": 2.53, "r²SCAN-D4": 2.38, "B2GP-PLYP-D3(BJ)": 2.68, "CCSD(T)": 2.71}, {"member": "e⁻ + AlMe3(NCMe) → AlMe2(NCMe) + CH3⁻", "ωB97M-V": 3.14, "PBE0-D3(BJ)": 3.04, "r²SCAN-D4": 2.92, "B2GP-PLYP-D3(BJ)": 3.18, "CCSD(T)": 3.19}, {"member": "e⁻ + GaMe3(NCMe) → GaMe2(NCMe) + CH3⁻", "ωB97M-V": 3.27, "PBE0-D3(BJ)": 3.26, "r²SCAN-D4": 3.14, "B2GP-PLYP-D3(BJ)": 3.33, "CCSD(T)": 3.29}, {"member": "e⁻ + InMe3(NCMe) → InMe2(NCMe) + CH3⁻", "ωB97M-V": 2.79, "PBE0-D3(BJ)": 2.77, "r²SCAN-D4": 2.64, "B2GP-PLYP-D3(BJ)": 2.8, "CCSD(T)": 2.78}], "agreement": {"margin": 0.05, "all methods": {"on_each_member's_sign": {"agree": 4, "disagree": 0}, "on_each_pair's_order": {"agree": 6, "disagree": 0}}, "PBE0-D3(BJ) against ωB97M-V": {"on_each_member's_sign": {"agree": 4, "disagree": 0}, "on_each_pair's_order": {"agree": 6, "disagree": 0}, "mean_difference": -0.0575, "mean_absolute_difference_as_percent_of_the_mean_size": 1.9, "mean_absolute_difference_in_changes_between_members_as_percent_of_their_mean_size": 15.4}, "r²SCAN-D4 against ωB97M-V": {"on_each_member's_sign": {"agree": 4, "disagree": 0}, "on_each_pair's_order": {"agree": 6, "disagree": 0}, "mean_difference": -0.188, "mean_absolute_difference_as_percent_of_the_mean_size": 6.3, "mean_absolute_difference_in_changes_between_members_as_percent_of_their_mean_size": 18.9}, "B2GP-PLYP-D3(BJ) against ωB97M-V": {"on_each_member's_sign": {"agree": 4, "disagree": 0}, "on_each_pair's_order": {"agree": 6, "disagree": 0}, "mean_difference": 0.04, "mean_absolute_difference_as_percent_of_the_mean_size": 1.4, "mean_absolute_difference_in_changes_between_members_as_percent_of_their_mean_size": 7.0}, "CCSD(T) against ωB97M-V": {"on_each_member's_sign": {"agree": 4, "disagree": 0}, "on_each_pair's_order": {"agree": 6, "disagree": 0}, "mean_difference": 0.035, "mean_absolute_difference_as_percent_of_the_mean_size": 1.4, "mean_absolute_difference_in_changes_between_members_as_percent_of_their_mean_size": 13.2}}}, {"quantity": "the threshold at 0 K of dissociative ionisation, in eV", "methods_and_checks": ["A threshold is the least energy that an electron has to bring for the parts at rest, with no barrier or resonance calculated, and a negative one means that the step gives out energy. Single points in PySCF, in a triple-zeta basis with diffuse functions (quadruple zeta for CCSD(T)), on ωB97X-D3(BJ) structures, with a shared spin–orbit shift and, unless the value is vertical, zero-point energy. A member may never have been made. Each ion has the lowest form that any start reached. Other isomers weren't searched for, and may lie lower. The check that follows covers only the members that are marked as within it. On 16 measured thresholds of dissociative ionisation (of halomethanes, three hydrides and three carbonyls), ωB97M-V is off by a mean of 0.25 eV (2.1%), which passes the limit of 3% that was set beforehand, as do its trends."], "members": [{"member": "e⁻ + BMe3(NCMe) → BMe2(NCMe)⁺ + CH3 + 2 e⁻", "ωB97M-V": 8.34, "PBE0-D3(BJ)": 8.3, "r²SCAN-D4": 8.14, "B2GP-PLYP-D3(BJ)": 8.28, "CCSD(T)": 8.47}, {"member": "e⁻ + AlMe3(NCMe) → AlMe2(NCMe)⁺ + CH3 + 2 e⁻", "ωB97M-V": 8.16, "PBE0-D3(BJ)": 8.09, "r²SCAN-D4": 8.0, "B2GP-PLYP-D3(BJ)": 8.1, "CCSD(T)": 8.25}, {"member": "e⁻ + GaMe3(NCMe) → GaMe2(NCMe)⁺ + CH3 + 2 e⁻", "ωB97M-V": 7.94, "PBE0-D3(BJ)": 7.84, "r²SCAN-D4": 7.76, "B2GP-PLYP-D3(BJ)": 7.89, "CCSD(T)": 8.04}, {"member": "e⁻ + InMe3(NCMe) → InMe2(NCMe)⁺ + CH3 + 2 e⁻", "ωB97M-V": 7.61, "PBE0-D3(BJ)": 7.46, "r²SCAN-D4": 7.36, "B2GP-PLYP-D3(BJ)": 7.5, "CCSD(T)": 7.65}], "agreement": {"margin": 0.05, "all methods": {"on_each_member's_sign": {"agree": 4, "disagree": 0}, "on_each_pair's_order": {"agree": 6, "disagree": 0}}, "PBE0-D3(BJ) against ωB97M-V": {"on_each_member's_sign": {"agree": 4, "disagree": 0}, "on_each_pair's_order": {"agree": 6, "disagree": 0}, "mean_difference": -0.09, "mean_absolute_difference_as_percent_of_the_mean_size": 1.1, "mean_absolute_difference_in_changes_between_members_as_percent_of_their_mean_size": 14.9}, "r²SCAN-D4 against ωB97M-V": {"on_each_member's_sign": {"agree": 4, "disagree": 0}, "on_each_pair's_order": {"agree": 6, "disagree": 0}, "mean_difference": -0.198, "mean_absolute_difference_as_percent_of_the_mean_size": 2.5, "mean_absolute_difference_in_changes_between_members_as_percent_of_their_mean_size": 12.0}, "B2GP-PLYP-D3(BJ) against ωB97M-V": {"on_each_member's_sign": {"agree": 4, "disagree": 0}, "on_each_pair's_order": {"agree": 6, "disagree": 0}, "mean_difference": -0.07, "mean_absolute_difference_as_percent_of_the_mean_size": 0.9, "mean_absolute_difference_in_changes_between_members_as_percent_of_their_mean_size": 7.5}, "CCSD(T) against ωB97M-V": {"on_each_member's_sign": {"agree": 4, "disagree": 0}, "on_each_pair's_order": {"agree": 6, "disagree": 0}, "mean_difference": 0.09, "mean_absolute_difference_as_percent_of_the_mean_size": 1.1, "mean_absolute_difference_in_changes_between_members_as_percent_of_their_mean_size": 11.6}}}, {"quantity": "the threshold at 0 K of dissociative attachment, with the electron on what remains, in eV", "methods_and_checks": ["A threshold is the least energy that an electron has to bring for the parts at rest, with no barrier or resonance calculated, and a negative one means that the step gives out energy. Single points in PySCF, in a triple-zeta basis with diffuse functions (quadruple zeta for CCSD(T)), on ωB97X-D3(BJ) structures, with a shared spin–orbit shift and, unless the value is vertical, zero-point energy. A member may never have been made. Each ion has the lowest form that any start reached. Other isomers weren't searched for, and may lie lower. Thresholds of attachment aren't checked against measurements."], "members": [{"member": "e⁻ + BMe3(NCMe) → BMe2(NCMe)⁻ (rearranged) + CH3", "note": "BMe2(NCMe)⁻ has 1 new B–C contact at a bonding distance (1.56 Å). So this value isn't comparable with an intact ion's.", "ωB97M-V": 1.66, "PBE0-D3(BJ)": 1.58, "r²SCAN-D4": 1.48, "B2GP-PLYP-D3(BJ)": 1.74, "CCSD(T)": 1.67}, {"member": "e⁻ + AlMe3(NCMe) → AlMe2(NCMe)⁻ (rearranged) + CH3", "note": "AlMe2(NCMe)⁻ has 1 new Al–C contact at a bonding distance (1.91 Å). So this value isn't comparable with an intact ion's.", "ωB97M-V": 1.89, "PBE0-D3(BJ)": 1.77, "r²SCAN-D4": 1.62, "B2GP-PLYP-D3(BJ)": 1.93, "CCSD(T)": 1.85}, {"member": "e⁻ + GaMe3(NCMe) → GaMe2(NCMe)⁻ (rearranged) + CH3", "note": "GaMe2(NCMe)⁻ has 1 new Ga–C contact at a bonding distance (1.94 Å). So this value isn't comparable with an intact ion's.", "ωB97M-V": 2.21, "PBE0-D3(BJ)": 2.04, "r²SCAN-D4": 1.87, "B2GP-PLYP-D3(BJ)": 2.2, "CCSD(T)": 2.1}, {"member": "e⁻ + InMe3(NCMe) → InMe2(NCMe)⁻ (as loosely held pieces) + CH3", "note": "InMe2(NCMe)⁻ has 1 stretched or broken In–N bond (6.22 Å). Without the long bond, its pieces are C2H6In (Hirshfeld charge -0.90) and C2H3N (Hirshfeld charge -0.10). So this value isn't comparable with an intact ion's.", "ωB97M-V": 1.55, "PBE0-D3(BJ)": 1.44, "r²SCAN-D4": 1.29, "B2GP-PLYP-D3(BJ)": 1.47, "CCSD(T)": 1.46}], "agreement": {"margin": 0.05, "all methods": {"on_each_member's_sign": {"agree": 4, "disagree": 0}, "on_each_pair's_order": {"agree": 6, "disagree": 0}}, "PBE0-D3(BJ) against ωB97M-V": {"on_each_member's_sign": {"agree": 4, "disagree": 0}, "on_each_pair's_order": {"agree": 6, "disagree": 0}, "mean_difference": -0.12, "mean_absolute_difference_as_percent_of_the_mean_size": 6.6, "mean_absolute_difference_in_changes_between_members_as_percent_of_their_mean_size": 12.7}, "r²SCAN-D4 against ωB97M-V": {"on_each_member's_sign": {"agree": 4, "disagree": 0}, "on_each_pair's_order": {"agree": 6, "disagree": 0}, "mean_difference": -0.262, "mean_absolute_difference_as_percent_of_the_mean_size": 14.4, "mean_absolute_difference_in_changes_between_members_as_percent_of_their_mean_size": 22.2}, "B2GP-PLYP-D3(BJ) against ωB97M-V": {"on_each_member's_sign": {"agree": 4, "disagree": 0}, "on_each_pair's_order": {"agree": 6, "disagree": 0}, "mean_difference": 0.0075, "mean_absolute_difference_as_percent_of_the_mean_size": 2.9, "mean_absolute_difference_in_changes_between_members_as_percent_of_their_mean_size": 24.0}, "CCSD(T) against ωB97M-V": {"on_each_member's_sign": {"agree": 4, "disagree": 0}, "on_each_pair's_order": {"agree": 6, "disagree": 0}, "mean_difference": -0.0575, "mean_absolute_difference_as_percent_of_the_mean_size": 3.4, "mean_absolute_difference_in_changes_between_members_as_percent_of_their_mean_size": 18.6}}}]}